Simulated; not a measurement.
{"molecule": "MoCl2(NCMe)2", "what": "The cross section and rate for the ionisation of bis(acetonitrile)dichloromolybdenum by electrons, with its polarisability, in the gas", "formula": "C4H6Cl2MoN2", "ligands": {"NCMe": "acetonitrile"}, "about": "Each species is calculated as one molecule in vacuum, in its lowest form found. Molecules are chosen to fill series, and some have never been made.", "note": "MoCl2(NCMe)2 has 1 further Mo–C contact at a bonding distance (1.94 Å).", "series": ["The ions of MoCl2L2 (L neutral), in the gas", "The ions of MoClₙ(NCMe)2, in the gas", "The ions of MoCl2(NCMe)ₙ, in the gas"], "method": {"structure": "The lowest form found of the neutral, a singlet, from starts that the learned potential OrbMol-v2 proposed. It was relaxed in ωB97X-D3(BJ), in PySCF.", "cross_section": "The binary-encounter-Bethe (BEB) model of Kim and Rudd (Phys. Rev. A 50, 3954), a formula with no fitted constant, on the binding and kinetic energies of Hartree–Fock orbitals from PySCF 2.15.1. Those are in def2-TZVP. The level with the largest share (94%) of the orbital that ωB97X-D3(BJ)'s ion lacks is moved to ωB97M-V's vertical ionisation energy, as is any that lies above that, and the others keep Hartree–Fock's energies, which are often too deep. The rates depend strongly on those levels, so they're rougher than the peak. It's the total over all the ions that a collision gives, but leaves out excitation followed by autoionisation. Orbitals of like energies are listed together. Atoms beyond Ne have that basis uncontracted, and SBKJC core potentials, after Huo and Kim (Chem. Phys. Lett. 319, 576). Ionisation from those cores is left out.", "on_G₀W₀'s_levels": "The same sum, on ωB97X-D3(BJ)'s orbitals in that basis, with their binding energies from PySCF's G₀W₀ (density-fitted, by analytic continuation), and with no level moved. Each estimates a band of the photoelectron spectrum, without spin–orbit coupling, though beyond about 20 eV a real band often breaks up into satellites. Levels that DFT puts deeper than 40 eV only keep DFT's energies, and are marked so. A level's make-up is Löwdin's, in the free atoms' orbitals.", "dipole_and_polarisability": "ωB97M-V without its VV10 term, in PySCF, with all electrons in x2c-TZVPPall and diffuse functions. The polarisability is the electronic part alone, from the dipole in small static fields."}, "checks_against_measurements": ["On 1 measured peak cross section of a transition metal's compound, BEB on Hartree–Fock's levels is off by 0.30 Å² (2.0%), but that is too few to judge. BEB on G₀W₀'s levels is off by 9.7%.", "The rates, and the cross sections away from the peak, aren't checked.", "On 23 measured first photoelectron bands of transition metals' compounds (mostly closed shells), G₀W₀ is off by a mean of 0.25 eV (2.6%) and at most 0.7 eV, which passes the limit of 5% that was set beforehand. Their deeper levels aren't checked.", "On 16 measured polarisabilities (of hydrides, halides, three metallocenes and OsO4), ωB97M-V is off by a mean of 0.31 Å³ (3.6%), which passes the limit of 6% that was set beforehand, as do its trends. It had no case like this one, so this counts as unchecked."], "doubts": ["Some of these results are doubtful; see the notes after them."], "vertical_ionisation_energy_eV": {"ωB97M-V": 6.87, "PBE0-D3(BJ)": 6.74, "r²SCAN-D4": 6.61, "B2GP-PLYP-D3(BJ)": 6.77}, "Hartree–Fock_orbitals_[binding_eV,kinetic_eV,electrons]": [[8.6, 48.8, 2, "moved to the ionisation energy"], [9.9, 45.5, 2], [11.3, 24.3, 2], [11.9, 23.2, 2], [12.0, 29.3, 2], [12.2, 26.1, 2], [12.6, 30.0, 2], [13.0, 30.4, 2], [13.5, 36.8, 2], [13.6, 30.7, 2], [14.4, 39.9, 2], [14.8, 36.7, 2], [15.9, 41.1, 2], [16.3, 26.0, 2], [16.6, 29.8, 2], [18.0, 27.1, 4], [18.4, 45.8, 2], [19.4, 43.3, 2], [20.4, 45.3, 2], [27.3, 38.0, 2], [28.0, 15.6, 4], [29.2, 38.3, 2], [32.8, 55.7, 2], [35.0, 61.1, 2], [51.6, 49.7, 6], [82.9, 32.9, 2], [307.5, 435.8, 8], [424.6, 602.0, 4]], "BEB_cross_section_Å²": {"8 eV": 0.27, "10 eV": 0.761, "12 eV": 1.48, "15 eV": 4.02, "20 eV": 9.0, "30 eV": 16.3, "50 eV": 22.3, "70 eV": 23.6, "100 eV": 23.0, "200 eV": 18.3, "500 eV": 10.8, "1000 eV": 6.53}, "its_peak": {"eV": 74, "Å²": 23.7}, "BEB_rate_coefficient_for_Maxwellian_electrons_m³_per_s": {"kT = 2 eV": {"value": 1.1e-15, "with_the_methods'_highest_and_lowest_ionisation_energies": [1.1e-15, 1.2e-15]}, "kT = 3 eV": {"value": 6.4e-15, "with_the_methods'_highest_and_lowest_ionisation_energies": [6.4e-15, 6.9e-15]}, "kT = 5 eV": {"value": 3.5e-14, "with_the_methods'_highest_and_lowest_ionisation_energies": [3.5e-14, 3.6e-14]}, "kT = 10 eV": {"value": 1.7e-13, "with_the_methods'_highest_and_lowest_ionisation_energies": [1.7e-13, 1.7e-13]}}, "on_G₀W₀'s_levels": {"G₀W₀_levels_[binding_eV,kinetic_eV,electrons,make-up]": [[6.8, 48.5, 2, "66% Mo 4d, 23% Cl 3p"], [8.9, 47.3, 2, "33% Mo 4d, 31% N 2p"], [10.6, 24.5, 2, "94% Cl 3p"], [11.0, 24.0, 2, "90% Cl 3p"], [11.1, 29.1, 4, "68% Cl 3p"], [11.5, 29.7, 2, "59% Cl 3p"], [12.0, 34.7, 2, "47% Cl 3p"], [12.3, 32.2, 2, "54% Cl 3p"], [12.7, 32.6, 2, "29% Cl 3p, 22% Mo 4d"], [13.2, 42.9, 2, "44% N 2p, 33% C 2p"], [13.7, 38.0, 2, "48% N 2p, 31% C 2p"], [14.2, 40.3, 2, "35% N 2p, 35% C 2p"], [15.2, 27.1, 2, "60% C 2p, 24% H 1s"], [15.2, 30.6, 2, "59% C 2p, 22% H 1s"], [16.1, 47.8, 2, "46% N 2p, 24% C 2p"], [16.8, 28.1, 4, "62% C 2p, 25% H 1s"], [17.0, 42.7, 2, "36% C 2p, 20% C 2s"], [18.3, 43.7, 2, "40% C 2p"], [23.5, 15.8, 4, "91% Cl 3s"], [23.8, 39.1, 2, "46% C 2s, 25% H 1s"], [25.7, 39.6, 2, "48% C 2s, 24% C 2p"], [27.4, 56.5, 2, "39% N 2s, 27% C 2s"], [29.9, 62.1, 2, "43% N 2s, 28% C 2s"], [45.6, 50.0, 4, "98% Mo 4p", "DFT's"], [46.6, 49.2, 2, "95% Mo 4p", "DFT's"], [73.0, 33.1, 2, "96% Mo 4s", "DFT's"], [281.2, 435.3, 8, "99% C 1s", "DFT's"], [393.1, 601.3, 4, "100% N 1s", "DFT's"]], "BEB_cross_section_Å²": {"8 eV": 0.292, "10 eV": 0.937, "12 eV": 2.18, "15 eV": 5.58, "20 eV": 11.6, "30 eV": 19.8, "50 eV": 26.1, "70 eV": 27.3, "100 eV": 26.3, "200 eV": 20.7, "500 eV": 12.0, "1000 eV": 7.27}, "its_peak": {"eV": 70, "Å²": 27.3}, "BEB_rate_coefficient_for_Maxwellian_electrons_m³_per_s": {"kT = 2 eV": 1.4e-15, "kT = 3 eV": 8.4e-15, "kT = 5 eV": 4.5e-14, "kT = 10 eV": 2.1e-13}, "agreement": "Its first level, at 6.81 eV, is 1% below ωB97M-V's vertical ionisation energy. Its peak is 15% above that on Hartree–Fock's levels, and its rate at kT = 3 eV is 32% above theirs."}, "in_ωB97M-V": {"dipole_moment_D": 5.24, "mean_polarisability_Å³": 20.5}, "atoms_in_ωB97X-D3(BJ)_Å": "Mo 0.000 0.000 0.000; Cl -1.836 0.401 -1.308; Cl -0.393 0.457 2.209; C 1.062 -3.129 -0.422; C 0.957 -1.646 -0.376; N 1.699 -0.670 -0.692; H 0.639 -3.577 0.489; H 0.472 -3.496 -1.276; H 2.108 -3.445 -0.547; C 2.109 4.097 -0.885; C 1.468 2.813 -0.620; N 0.973 1.802 -0.415; H 2.426 4.560 0.061; H 1.402 4.764 -1.399; H 2.987 3.938 -1.525", "notes_on_the_results": {"doubts": ["The methods disagree on the spin of MoCl2(NCMe)2: the quintet is lower in ωB97M-V, by up to 0.07 eV. The relaxed MoCl2(NCMe)2 is taken as the singlet in every method."]}, "run_times": ["ωB97X-D3(BJ) relaxations of a neutral species, with its vibrations, and its single points in four functionals and with spin–orbit coupling, and its ions at that structure, its Hartree–Fock orbitals and its dipole in small fields, in PySCF (15 atoms): 9,580 s on 8 vCPUs (AMD EPYC).", "ωB97X-D3(BJ) single points of a neutral and its cation, with the neutral's Hartree–Fock orbitals and G0W0 levels, in PySCF (15 atoms): 190 s on 8 vCPUs (AMD EPYC)."]}